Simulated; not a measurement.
{"formula": "NaTl3Np2Te6", "space_group": "C2/m", "property": "magnetic ground state among collinear orders", "method": {"name": "r²SCAN+rVV10", "program": "dft", "known_error": "On compounds of Ce, Yb and the actinides in our tests, it told rightly whether a magnet has a net moment or is an antiferromagnet in 29 of 41, and gave moments to 30 of 43 that have no magnetic order."}, "notes": ["The moments are spins alone, and a site's is that within a sphere whose radius is about 0.4 of its atom's shortest bond.", "The values with spin–orbit coupling rest on a further run, with no atom moved and the spins started along c. All the others leave it out. A small change in an actinide's spin doesn't show that the coupling matters little.", "A partly filled 5f shell has several states in r²SCAN, and a calculation can end in one that is up to 0.1 eV per atom above the lowest, with another gap and another ranking of the magnetic orders.", "The moments on neptunium are the spins alone, without the orbital moment, which opposes the spin and is usually as large or larger. The real moments on neptunium, and their order, may be quite different, or they may vanish.", "The fillings of the 5f orbitals in these states weren't compared, so some of the difference between them may not be a coupling of the spins.", "With moments on an open 5f shell, the gap in r²SCAN+rVV10 was typically one to two thirds of HSE06's in our tests, both without spin–orbit coupling, which may narrow them.", "With spin–orbit coupling a gap in r²SCAN+rVV10 is usually too narrow, so it needn't be nearer the real one than the gap without."], "caution": "Some of these results are doubtful; see the notes after them.", "values": {"magnetic_order": "antiferromagnetic", "kind_of_order_is_decided_in_this_method": true, "net_moment_μB_per_formula_unit": 0.0, "site_moments_μB": {"Np": [3.35, -3.35]}, "with_spin_orbit": {"sizes_of_spin_moments_μB": {"Np": 3.16}}, "without_it_on_the_same_k_points": {"sizes_of_spin_moments_μB": {"Np": 3.35}}}, "structure": {"cell": {"a": 7.755, "b": 13.37, "c": 8.409, "beta": 107.61}, "sites": [["Na", "2a", 0, 0, 0], ["Tl", "2d", 0, 0.5, 0.5], ["Tl", "4h", 0, 0.159, 0.5], ["Np", "4g", 0, 0.3318, 0], ["Te", "4i", 0.2804, 0, 0.7895], ["Te", "8j", 0.249, 0.3235, 0.7774]], "relaxed_in": "r²SCAN+rVV10", "starting_structure": "a calculated one from the Alexandria database"}, "ground_state": {"method": "r²SCAN+rVV10", "program": "dft", "energy_above_hull_meV_per_atom": 37}, "notes_on_the_results": {"notes": ["By their coarse meshes of k-points, the list's energies can be several meV off.", "Spins are opposed in all of the Np–Np pairs at 4.45 Å and in all at 4.50 Å. The spins form alternating (010) layers, 2.2 to 4.5 Å apart.", "This is the lowest state found from 12 collinear starts. The list's distances and energies, per Np, are from rougher runs with fewer k-points, on the structure relaxed from parallel spins. With the two compared states relaxed and with the full k-points, this state lies 33 meV per Np below parallel spins. The list leaves out further states, from +25 up. In the list, the states at −5.3 and 0 are metals."]}}